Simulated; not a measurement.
{"formula": "DyIrGe", "space_group": "Pnma", "property": "optical response and colour of a metal", "method": {"name": "r²SCAN", "program": "our DFT code", "known_error": "In our tests on 21 metals, its reflectance near 633 nm missed the measured one by 4 percentage points in the median, but by 19 to 28 in copper, TiN and AuAl₂, and in an earlier test by 38 in VN."}, "notes": ["The spectrum is that of independent particles, without local fields or spin–orbit coupling. The free electrons' damping isn't calculated, but taken as 0.1 eV. The transitions between bands are smeared by 0.1 eV, and their lifetimes, which would smooth peaks and dips, are left out.", "A reflectance is a flat surface's at normal incidence, and the colour is that of its mirror reflection in daylight. They and ε are means over polarisations. The film is free-standing and has that mean ε, and the sunlight is AM1.5G. The sphere is far smaller than the wavelength, and a value for a range is a mean over photon energy.", "The 4f electrons of Dy are held in the core, so every transition from or to them is missing.", "The lowest plasmon is taken as the first energy at which ε₁ rises through zero with an ε₂ under 2, or under 5 if that zero is sharp. The strongest peak of energy loss can lie far higher. Over 8 eV ε₁ often grazes zero, so the plasmon can be many eV wide, and another zero could have counted. Its energy hasn't been tested against measurement.", "The remaining notes are on the crystal's structure and ground state.", "Dy is calculated as trivalent, with its 4f electrons held in the core, so their moment and levels are left out. Its PAW file is pslibrary's, regenerated with an added f projector that was set by agreement with VASP.", "The ground state's values with spin–orbit coupling are our DFT code's without it, plus the changes that VASP finds in r²SCAN, since our DFT code can't add it with our PAW files that hold 4f electrons in the core."], "values": {"unscreened_plasma_energy_of_free_electrons_eV": 2.79, "least_unscreened_plasma_energy_over_polarisations_eV": 2.31, "polarisation_of_plasmon_and_onset": "along b", "lowest_plasmon_eV": 17.45, "interband_onset_eV": null, "reflectance_percent": {"450 nm": 41, "550 nm": 42, "633 nm": 41, "650 nm": 43}, "permittivity_at_633_nm": {"ε1": 6.3, "ε2": 13}, "interband_ε2": {"0.5 eV": 27, "0.75 eV": 22, "1 eV": 24, "1.25 eV": 23, "1.5 eV": 20, "2 eV": 13, "3 eV": 14, "5 eV": 9.4}, "colour_CIELAB": {"L*": 71, "a*": -2, "b*": 1, "C*": 2}, "sunlight_absorbed_by_an_opaque_piece_percent": 53, "daylight_through_a_10_nm_film_percent": 31, "width_of_hyperbolic_range_eV": 0.0, "absorption_of_a_small_sphere_in_water_um2_per_um3": {"400 to 700 nm": 13, "700 to 1350 nm": 5.5}, "mean_interband_ε2_from_800_to_2500_nm": 23}, "structure": {"cell": {"a": 6.861, "b": 4.289, "c": 7.561}, "sites": [["Dy", "4c", 0.0034, 0.25, 0.1922], ["Ir", "4c", 0.1598, 0.25, 0.5657], ["Ge", "4c", 0.2929, 0.25, 0.8904]], "relaxed_in": "r²SCAN", "starting_structure": "a calculated one from the Materials Project"}, "ground_state": {"method": "r²SCAN", "program": "our DFT code", "energy_above_hull_meV_per_atom": 0, "magnetic_order_without_4f_moments": "none"}, "notes_on_the_results": {"notes": ["The free electrons' plasma energy is 2.79 eV (2.3 along a, 3.1 along b and 2.9 along c). The plasmon is given for light polarised along b, where the crystal conducts best. That polarisation's ε₁ first rises through zero at 0.58 eV, but with an ε₂ of 26 that is too damped to count as a plasmon. The lowest zero that is sharp, or has little loss, is the plasmon at 17.45 eV.", "Up to 8 eV, the mean ε₂ of the transitions between bands has a local peak of 31 at 0.4 eV. For light polarised along b, the ε₂ of the transitions between bands is already over 1 at 0.3 eV, the lowest energy that is looked at, so no onset is given. A clear window, in which it stays under 1 just above the plasmon, is looked for only where the plasmon lies under 5 eV.", "At 633 nm, depending on the polarisation, it reflects 42% along a, 43% along b and 40% along c, a contrast of 3 points.", "The absorption of a small sphere of it in water has no strong, clear peak between 0.5 and 5 eV, but rises to 46 μm² per μm³ by 5 eV. The sphere's plasmon needs ε₁ near −3.5 and a small ε₂.", "From 6.82 eV to 7.29 eV, ε₁ is negative for one polarisation and positive for another, and that is the widest of several such stretches. But to count as hyperbolic it has to be larger in size than ε₂ in both, and no such range is 0.05 eV wide. Within that stretch it comes nearest at 6.96 eV, where ε is −0.41 + 7.5i along a, 0.12 + 8.5i along b and 0.64 + 8.0i along c."]}, "run_times": {"this_property": ["Our DFT code, r²SCAN single point with independent-particle optics (12 atoms, 280 k-points, 105 empty bands): 50 min on 4 vCPUs (AMD EPYC)."]}}